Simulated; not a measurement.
{"formula": "CsPO3", "space_group": "P2_1/c", "property": "effective masses", "method": {"name": "r²SCAN without spin–orbit coupling or phonons, as the bare bands' conductivity masses, averaged over each edge's carriers at 300 K", "program": "The DFT code and BoltzTraP2 26.3.1", "known_error": "We have no test on bands as narrow as its holes', whose masses depend strongly on the functional, and whose real carriers often hop as small polarons, while in our tests the electrons' masses of 12 semiconductors were 8% off HSE06's."}, "notes": ["A carrier's mass is the harmonic mean over directions.", "The distance to the next band is the least at one k-point, among the states within 0.1 eV of the edge.", "A density-of-states mass gives the effective density of states at 300 K, and can lie under the conductivity mass where a band isn't parabolic.", "Values are capped at 50 mₑ. A heavier mass is only rough, and the interpolation's noise can make it far too light.", "Coordinates of k are in the reciprocal axes of the conventional cell.", "The remaining notes are on the crystal's structure and ground state.", "The gap in r²SCAN is typically 20 to 30% too narrow, by our tests."], "caution": "Some of these results are doubtful; see the notes after them.", "values": {"electron_mass_mₑ": 0.46, "electron_masses_by_direction_mₑ": {"at 2° from [10−1]": 0.45, "along b": 0.46, "at 23° from the normal to the bc plane": 0.47}, "electron_density_of_states_mass_mₑ": 0.45, "effective_density_of_conduction_states_at_300_K_per_cm3": 7.7e+18, "conduction_bottom_at": "Γ", "distance_to_the_next_conduction_band_eV": 0.92, "hole_mass_mₑ": 21, "hole_masses_by_direction_mₑ": {"along b": 12, "at 22° from [101]": 22, "at 18° from [10−1]": "over 50"}, "hole_density_of_states_mass_mₑ": 14, "effective_density_of_valence_states_at_300_K_per_cm3": 1.3e+21, "valence_top_at": "near k = (0.3, 0, −0.36)", "distance_to_the_next_valence_band_eV": 0.0}, "structure": {"cell": {"a": 6.834, "b": 4.321, "c": 13.814, "beta": 113.68}, "sites": [["Cs", "4e", 0.184, 0.1333, 0.4093], ["P", "4e", 0.3692, 0.5032, 0.6821], ["O", "4e", 0.1682, 0.1394, 0.1787], ["O", "4e", 0.3757, 0.6472, 0.5857], ["O", "4e", 0.4388, 0.748, 0.2779]], "relaxed_in": "r²SCAN", "starting_structure": "a calculated one from the Materials Project"}, "ground_state": {"method": "r²SCAN", "program": "dft", "energy_above_hull_meV_per_atom": 0, "magnetic_order": "none"}, "notes_on_the_results": {"notes": ["Holes, whose edge lies at a point near k = (0.3, 0, −0.36): 12.2 mₑ along b, 22.1 at 22° from [101] and 54 at 18° from [10−1], with a harmonic mean of 20.6. Their density-of-states mass, with all bands and valleys, is 13.8 mₑ. At the edge's own wavevector, the next band lies 0.06 eV lower. Among the states within 0.1 eV of the edge, that vertical distance falls to zero.", "A check of the slopes at some points suggests that the interpolation makes the holes about 9% too heavy."]}, "run_times": {"this_property": ["r²SCAN single point with band energies, 5 runs (20 atoms, 30 k-points): from 13 s (bands at 320 k-points) to 27 s (bands at 137 k-points) on 16 vCPUs, summing to 92 s.", "r²SCAN single point with band energies, 2 runs (20 atoms, 30 k-points): 11 s (bands at 1 k-point) and 17 s (bands at 12 k-points) on 4 vCPUs (Intel Xeon).", "BoltzTraP2, band interpolation and Boltzmann transport (20 atoms, 10 bands, 297 irreducible k-points): 16 s on 4 vCPUs (AMD EPYC).", "Together these used 27 vCPU-minutes."]}}